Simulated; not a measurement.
{"subject": "Segregation of Cl in place of Si to the (112)[1-10] symmetric tilt boundary of MoSi2 (C11b)", "series": ["Guests in place of Si at the (112)[1-10] symmetric tilt boundary of MoSi2 (C11b), in which the guest changes", "Cl in place of Si at the grain boundaries of MoSi2 (C11b), in which the boundary changes"], "method": "Plane-wave PAW r²SCAN, at a cutoff of 450 eV, with no spin–orbit coupling, zero-point energy or entropy. The periodic cell has 168 sites and one guest for every 0.82 nm² of the boundary, 9.1 Å from its images. Its size is fixed, and its second boundary, whose atoms are held, is 14.1 Å away. The learned potential PET-MAD proposed forms at the boundary from 36 starts. r²SCAN relaxed 5 of those forms, mostly the likeliest to be lowest. The perfect crystal, in a cell of 81 sites, was searched likewise. Throughout, the perfect crystal included, the guest replaces one Si atom. It may prefer another sort of site, which isn't compared here. A guest beside a vacancy wasn't tried, and a large one may lie lower there. Relaxations ran to 0.015 eV/Å, looser than the program's default, on 5 k-points with a Gaussian smearing of 0.25 eV. Each energy is a single point on 24 k-points, at a smearing of 0.15 eV, with a search for lower electronic states, extrapolated to no smearing. In those the program solves a few k-points and interpolates to the rest, which isn't its default, and the search's trials take a coarser mesh. The other cells' meshes are about as dense. The other methods are such single points on r²SCAN's lowest structures, scaled to their own volume of MoSi2: PBEsol (390 eV, lengths × 0.9978) and RPBE (390 eV, lengths × 1.0101). Neighbours are an element's atoms up to 1.25 times as far as its nearest. A Bader charge is left out where the program warned that the basins are ill-defined. A segregation energy is a form's energy less that of the guest's lowest form in the perfect crystal, so a negative one means that the boundary binds it. Whether the guest would dissolve or precipitate isn't tested.", "known_errors": "In our tests on 6 cases in conducting compounds, twice the area moved the lowest segregation energy by 0.03 eV on average (3% of the mean size, and at most 0.05 eV), and the change in the work of separation by 0.02 eV on average (2% of the mean size, and at most 0.03 eV). Harder searches on other potentials found a form over 0.05 eV lower, in the bulk or at the boundary, in 1 of 20 random cases, and on the faces in 1 of 20. The wider cells were of NiAl, RuAl and TiN, the searches were in those, ZrN and TaN, and neither had a silicide or an antisite. In MoSi2 and WSi2 a defect's energy can converge slowly with the cell's size. So a weak binding's sign may differ at a lower coverage. For Si sites at this twin the two cells' errors mostly cancel, so the perfect crystal's usual cell is kept. ", "lab_check": "Too few measurements could be compared to pass or fail our segregation energies in conducting compounds. Against the only one, a loosely measured free energy in NiAl, r²SCAN bound the guest too strongly, by 438% of the measured size.", "clean_boundary": {"method": "r²SCAN", "crystal": "C11b", "disorientation_deg": 60.05, "energy_J_m2": 1.623, "excess_volume_A": 0.39, "work_of_separation_J_m2": 3.45, "roomiest_hole_radius_A": 2.3, "roomiest_hole_radius_in_the_bulk_A": 1.73, "repeat_in_coincidence_cells": 1, "found_by": "A search of 1,605 trials on interatomic potentials, ranked by the learned PET-MAD, varied the grains' slide, the boundary's number of atoms and its repeat, at the crystal's composition. r²SCAN relaxed the lowest candidates, and this is the lowest of those that ended soundly, or the simplest that ties with it."}, "in_the_perfect_crystal": [{"form": "in place of Si", "r²SCAN": {"site_without_the_guest": {"neighbours": "9 Si at a mean 2.88 Å and 5 Mo at a mean 2.60 Å", "Voronoi_volume_A3": 13.4}, "guest_to_neighbours_A": {"Mo": [2.45, 2.73, 2.73, 2.73, 2.73], "Si": [2.66, 2.66, 2.66, 2.66, 2.79, 3.2, 3.2, 3.2, 3.21]}, "guest_Voronoi_volume_A3": 14.3, "largest_move_of_the_host_A": 0.12, "guest_Bader_charge_e": -0.69}}], "at_the_boundary": [{"form": "in place of Si, 1.1 Å from the plane", "such_places_per_nm2": 9.78, "r²SCAN": {"site_without_the_guest": {"neighbours": "4 Si at a mean 2.48 Å and 4 Mo at a mean 2.62 Å", "Voronoi_volume_A3": 13.9}, "guest_off_that_site_A": 0.38, "guest_to_neighbours_A": {"Si": [2.17, 2.55], "Mo": [2.49, 2.59, 2.67]}, "guest_Voronoi_volume_A3": 15.4, "largest_move_of_the_host_A": 0.36, "guest_Bader_charge_e": -0.9, "segregation_energy_eV": -1.31}}, {"form": "in place of Si, 1.3 Å from the plane (the roomiest site)", "such_places_per_nm2": 9.78, "r²SCAN": {"site_without_the_guest": {"neighbours": "5 Si at a mean 2.65 Å and 5 Mo at a mean 2.66 Å", "Voronoi_volume_A3": 14.5}, "guest_to_neighbours_A": {"Mo": [2.54, 2.59, 2.76, 2.77, 3.11], "Si": [2.67, 2.79, 2.81, 2.82, 3.01]}, "guest_Voronoi_volume_A3": 16.6, "largest_move_of_the_host_A": 0.24, "guest_Bader_charge_e": -0.7, "segregation_energy_eV": -1.04}}, {"form": "in place of Si, 2.8 Å from the plane", "such_places_per_nm2": 9.78, "r²SCAN": {"site_without_the_guest": {"neighbours": "9 Si at a mean 2.86 Å and 5 Mo at a mean 2.64 Å", "Voronoi_volume_A3": 13.7}, "guest_to_neighbours_A": {"Mo": [2.47, 2.56, 2.64, 2.64, 3.08], "Si": [2.62, 2.73, 2.73, 2.79, 2.98, 3.09, 3.09, 3.13, 3.13]}, "guest_Voronoi_volume_A3": 14.5, "largest_move_of_the_host_A": 0.17, "guest_Bader_charge_e": -0.69, "segregation_energy_eV": -0.77}}, {"form": "in place of Si, 3.6 Å from the plane (the tightest site)", "such_places_per_nm2": 9.78, "r²SCAN": {"site_without_the_guest": {"neighbours": "5 Si at a mean 2.57 Å and 5 Mo at a mean 2.60 Å", "Voronoi_volume_A3": 13.0}, "guest_to_neighbours_A": {"Mo": [2.45, 2.56, 2.61, 2.62, 2.79], "Si": [2.56, 2.59, 2.68, 2.74, 2.74, 3.1, 3.1]}, "guest_Voronoi_volume_A3": 13.6, "largest_move_of_the_host_A": 0.14, "segregation_energy_eV": 0.09}}], "lowest_form": {"segregation_energy_eV": {"r²SCAN": -1.31, "PBEsol": -1.06, "RPBE": -1.04}, "agreement": "The methods agree on the sign. In r²SCAN, PBEsol and RPBE the boundary binds the guest. They span 0.27 eV, or 21% of the largest."}, "cohesion": {"method": "The cell is parted at the weakest cut that was found for the clean boundary (others may be as weak) by 13 Å of vacuum, with a dipole correction, and relaxed. The change in the work of separation is the guest's energy on the faces less that in its lowest form at the boundary (Rice and Wang's measure), so a positive one strengthens it and a negative one embrittles it. This is ideal brittle parting, with no plasticity, and it matters only as far as the guest gathers there. r²SCAN relaxed 3 of the potential's forms on the faces.", "lab_check": "Too few measurements could be compared to pass or fail our changes to cohesion in conducting compounds. r²SCAN had the right sign for 0 of 2 guests that mechanical tests find to strengthen NiAl's boundaries, or for 2 of 2 with the guest left where the cut finds it. No other compound was checked.", "with_the_guest_in_its_lowest_form_on_or_just_under_either_face": {"form": "1.5 Å beyond the outermost plane of a face that ends in Si, with one Si site left empty 2.2 Å away", "r²SCAN": {"site_without_the_guest": {"neighbours": "1 Si at a mean 2.34 Å and 3 Mo at a mean 2.57 Å"}, "guest_off_that_site_A": 2.19, "guest_to_neighbours_A": {"Mo": [2.32]}, "largest_move_of_the_host_A": 0.23, "guest_Bader_charge_e": -0.59, "change_in_work_function_eV": 0.24, "segregation_energy_eV": -5.2}, "change_in_work_of_separation_eV_per_guest": {"r²SCAN": -3.9, "PBEsol": -3.54, "RPBE": -3.96}, "at_this_coverage": {"r²SCAN": {"J_m2": -0.76, "percent_of_the_clean_work": -22.1}}, "agreement": "The methods agree on the sign. In r²SCAN, PBEsol and RPBE it lowers the work of separation of the boundary. They span 0.42 eV, or 11% of the largest."}, "with_the_guest_left_where_that_cut_finds_it": "the same form"}, "structure": {"about": "The lowest form at the boundary, relaxed in r²SCAN, in Å, from the guest outwards. The boundary is normal to z.", "cell": [[9.056, 0.0, 0.0], [4.528, 9.035, 0.0], [0.0, 0.0, 28.2]], "atoms": "Cl 0.00 0.00 0.00; Si -0.65 -0.08 2.06; Mo 2.08 -1.08 0.84; Si 2.17 1.25 -0.48; Mo -0.26 2.23 -1.28; Mo -0.26 -2.29 -1.34; Si -0.27 -0.05 -2.70; Si -2.63 1.21 -0.45; Si 2.03 -1.16 -1.88; Mo -2.77 -1.11 1.00; Si 1.94 1.18 2.28; Si -2.51 -1.13 -1.80; Si -2.66 1.23 2.22; Mo -0.33 2.23 3.10; Mo -0.31 -2.27 3.10; Si 2.00 -3.31 -0.45; Mo 2.00 1.12 -3.17; Mo 1.97 3.41 0.89; Si -2.54 -3.29 -0.42; Mo -2.52 1.12 -3.19; Si 4.25 -0.09 -0.23; Si 1.93 -1.14 3.64; Si 1.99 3.40 -1.84; Mo -2.56 3.43 0.91; Si 1.95 -3.30 2.23; Si -0.28 4.42 -0.22; Si -0.27 2.24 -3.82; Si -0.29 -0.02 4.47; Si -0.27 -2.29 -3.86; Si -2.50 3.38 -1.85; Si 4.18 -0.10 2.05; Si -2.62 -1.15 3.68; Si -2.60 -3.33 2.26; Si -0.31 4.43 2.04; Mo 4.29 2.27 -1.33; Si 4.28 -0.02 -2.66; Si 2.00 -1.13 -4.51; Mo 2.00 -3.40 -3.20; Mo -0.27 -0.01 -5.19; Si -0.26 4.49 -2.65; Si -0.26 -4.52 -2.64; Si -2.53 -1.13 -4.50; Mo -2.53 -3.40 -3.19; Si 1.94 3.37 3.65; Mo -4.80 -2.29 -1.30; Mo 1.94 1.12 5.00; Si -2.58 3.38 3.65; Mo 4.20 2.25 3.12; Mo -2.59 1.12 5.01; Si 2.00 3.39 -4.51; Si -0.32 2.24 5.65; Si -0.32 -2.28 5.65; Si 4.20 -0.02 4.47; Si 4.26 2.25 -3.85; Si 4.25 4.47 -0.24; Si -2.53 3.38 -4.51; Mo -4.86 -2.29 3.13; Si 1.99 1.11 -5.80; Si -0.32 4.50 4.46; Mo 1.94 -3.40 5.00; Si -2.53 1.11 -5.80; Si 4.22 4.44 2.03; Si -4.79 -2.28 -3.85; Mo -2.58 -3.40 5.00; Mo 4.26 -0.01 -5.18; Si 1.95 -1.13 6.32; Mo -0.27 4.50 -5.18; Si -0.27 2.25 -6.50; Si -0.27 -2.26 -6.50; Si -2.58 -1.13 6.32; Mo -0.31 -0.02 7.00; Si 2.00 -3.41 -5.80; Si -2.54 -3.41 -5.80; Si 4.21 2.24 5.65; Si 1.95 3.38 6.32; Mo 1.99 -1.14 -7.11; Si 4.21 4.50 4.46; Si -2.58 3.39 6.32; Mo -2.54 -1.14 -7.11; Si -4.85 -2.28 5.66; Si -0.28 -0.03 -7.79; Si 1.95 1.10 7.61; Mo 4.26 4.50 -5.19; Si 4.26 2.25 -6.50; Si -2.58 1.11 7.61; Mo 1.99 3.38 -7.11; Mo 4.21 -0.02 7.00; Mo -2.54 3.38 -7.11; Mo -0.31 4.50 6.99; Si -4.80 -2.26 -6.50; Si 1.95 -3.41 7.61; Si -0.31 2.25 8.30; Si -0.31 -2.26 8.30; Si -2.58 -3.41 7.61; Si 1.99 1.12 -8.45; Si 4.25 -0.03 -7.79; Si -2.54 1.12 -8.45; Si -0.27 4.49 -7.79; Mo 1.96 -1.14 8.92; Mo 4.21 4.50 7.00; Si 1.99 -3.39 -8.46; Mo -2.57 -1.14 8.92; Mo -0.28 2.24 -9.11; Mo -0.28 -2.28 -9.11; Si -2.54 -3.39 -8.45; Si 4.22 2.25 8.31; Si -0.31 -0.03 9.60; Mo 1.95 3.37 8.92; Si -4.84 -2.27 8.31; Mo -2.57 3.37 8.92; Si 1.99 -1.14 -9.64; Si 4.25 4.49 -7.79; Si -2.54 -1.14 -9.64; Mo 4.25 2.24 -9.11; Si 1.98 3.38 -9.64; Si -0.28 -0.02 -10.45; Si 4.22 -0.03 9.60; Si 1.96 1.12 10.26; Si -2.54 3.38 -9.64; Mo -4.81 -2.27 -9.11; Si -0.31 4.49 9.59; Si -2.57 1.12 10.26; Si 1.96 -3.40 10.26; Si -2.57 -3.40 10.26; Mo -0.30 2.24 10.92; Mo -0.30 -2.28 10.92; Mo 1.98 1.11 -10.99; Si 4.25 -0.02 -10.45; Mo -2.55 1.11 -10.99; Si -0.28 4.50 -10.45; Si 4.22 4.49 9.59; Si 1.96 -1.14 11.45; Mo 1.98 -3.40 -10.99; Mo -2.55 -3.40 -10.99; Si -2.57 -1.14 11.45; Mo 4.23 2.24 10.92; Si -0.29 2.16 -11.85; Si -0.29 -2.36 -11.85; Si 1.96 3.38 11.45; Si 4.25 4.50 -10.45; Mo -4.83 -2.28 10.92; Si -2.57 3.38 11.45; Si -0.30 -0.02 12.26; Si 1.97 -1.08 -12.07; Si -2.55 -1.08 -12.07; Si 1.97 3.44 -12.07; Si 4.24 2.16 -11.85; Si -2.55 3.44 -12.07; Si 4.23 -0.02 12.26; Mo 1.97 1.11 12.80; Si -4.82 -2.36 -11.85; Si -0.30 4.50 12.26; Mo -2.56 1.11 12.80; Mo -0.29 -0.06 -13.20; Mo 1.97 -3.40 12.80; Mo -2.56 -3.40 12.80; Si 4.23 4.50 12.26; Si -0.29 2.16 13.66; Mo 4.24 -0.06 -13.20; Si -0.29 -2.36 13.66; Mo -0.29 4.45 -13.20; Si 1.97 -1.08 13.87; Si -2.55 -1.08 13.87; Si 1.97 3.44 13.87; Si 4.24 2.16 13.66; Si -2.55 3.44 13.87; Mo 4.24 4.45 -13.20; Si -4.82 -2.36 13.66"}, "run_times": ["relaxations with the learned potential PET-MAD, which propose the guest's sites, 3 runs (81 to 168 atoms): 30 to 291 s each on 16 vCPUs (AMD EPYC, Intel Xeon).", "r²SCAN relaxation, 15 runs (81 to 168 atoms): 65 to 1,548 s each on 8 vCPUs (AMD EPYC).", "r²SCAN single point, with a search for lower electronic states, in the DFT code, 2 runs (81 atoms): 302 to 364 s each on 8 vCPUs (AMD EPYC).", "PBEsol stresses of the perfect crystal, for its lattice, in the DFT code (3 atoms): 20 s on 16 vCPUs (AMD EPYC).", "PBEsol single point, with a search for lower electronic states, in the DFT code, 2 runs (81 atoms): 173 to 183 s each on 8 vCPUs (AMD EPYC).", "RPBE stresses of the perfect crystal, for its lattice, in the DFT code (3 atoms): 19 s on 16 vCPUs (AMD EPYC).", "RPBE single point, with a search for lower electronic states, in the DFT code, 2 runs (81 atoms): 148 to 178 s each on 8 vCPUs (AMD EPYC).", "r²SCAN single point, with a search for lower electronic states, in the DFT code, 6 runs (168 atoms): 39 to 88 s each on one H200.", "PBEsol single point, with a search for lower electronic states, in the DFT code, 3 runs (168 atoms): 20 to 34 s each on one H200.", "RPBE single point, with a search for lower electronic states, in the DFT code, 4 runs (168 atoms): 21 to 43 s each on one H200.", "r²SCAN single point, with a search for lower electronic states, in the DFT code (168 atoms): 58 s on one H100.", "PBEsol single point, with a search for lower electronic states, in the DFT code (168 atoms): 35 s on one H100."]}